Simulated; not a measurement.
{"conductor": "Al3Sc (L12)", "boundary": "Σ5 (310)[001] symmetric tilt boundary", "disorientation_deg": 36.9, "guest": "Ti in place of Sc", "series": ["The resistance that guests add to the Σ5 (310)[001] symmetric tilt boundary of Al3Sc (L12)", "The resistance that Ti adds to conductors' grain boundaries"], "method": "Landauer transmission at zero bias between two semi-infinite perfect crystals, from plane-wave PAW DFT in our DFT code, in r²SCAN, PBEsol and LAK (the meta-GGA of Lebeda, Aschebrock and Kümmel), all on one structure. The junction's potential comes from a slab of 156 atoms, with about 15 Å or more of each crystal, k-points that span 38 Å or more, a Gaussian smearing of 0.1 eV and no search for lower electronic states. Each crystal's potential comes from a bulk run of its own. The plane waves fade out smoothly around 360 eV in r²SCAN, 330 eV in PBEsol and 570 eV in LAK. The conductance per area, G, is averaged over the electrons' energies at 300 K, with the atoms at rest, and is summed over 599 inequivalent k-points in r²SCAN, which the program refined. With G₁ and G₂ the perfect crystals' ballistic conductances, the specific resistance is 1/G − (1/G₁ + 1/G₂)/2, a formula that takes the arriving electrons' directions to be randomised. 1 fΩ m² is 10⁻¹⁵ Ω m². Those sizes and methods are of the cell with 1.89 guests per nm². The clean boundary has the same cutoffs, in its own repeat.", "structure_found_by": "The clean boundary is flat, ordered and at 0 K. 14,203 trials on interatomic potentials, ranked by the learned potential PET-MAD, proposed its forms, at the crystal's own composition. r²SCAN relaxed the best in a periodic bicrystal, whose boundaries are about 15 Å apart, and this is the lowest that ended soundly, or the simplest that ties with it. It was then set between two perfect crystals at r²SCAN's lattice, which were held at the offset of that bicrystal's grains, and r²SCAN relaxed the 21 Å between them again, in a slab with about 7 Å or more of each. At 0.95 guests per nm², a learned potential proposed the guest's sites, r²SCAN relaxed 6 of them, and the lowest sound one was taken. Each denser cell starts from that site in a smaller repeat, with no new search, so it needn't be the lowest form at its coverage, and whether it would form wasn't calculated. Every cell was relaxed as a bicrystal with guests at one of its two boundaries, whose grains could part and slide, and then between perfect crystals as the clean one was. The guests are an ordered array, and not a random one. The dilute guest had no moment over 0.1 μB, so no cell has spin.", "tests": "On 15 ordered grain boundaries in 11 conductors, 25 Å of each crystal in the slab changed the resistance by at most 0.5%. Relaxing a region about 10 Å thicker around each of those boundaries changed its resistance by at most 2%. As a second code, SIESTA with TBtrans repeated 200 of our smaller ordered boundaries in PBEsol, on the same structures and by the same formula. Of those, 95 had a guest, and 183 were drawn at random. It gave no result on 2 more. Our DFT code's whole resistance differed from SIESTA's by a median 1.3%, and by at most 20%. In seven null tests, in which the guest was the host's own atom in a shaken supercell, the resistance came within 1.5% of the clean boundary's, and our margin for a real change is twice that. Without the refined run, what the guests add in the main method moved by a median 0.2% of the clean boundary's resistance, and by at most 3%, in 51 cells of 19 cases. A null test at copper's coherent twin was then 3.6% off, so without that run the margin is 7% at a boundary that reflects under a tenth.", "lab_check": "We found no usable measurement of what a known amount of an impurity adds to a boundary's resistance. On elemental metals' clean boundaries this method missed its lab check, as in earlier studies, since real polycrystals resisted up to several times as much.", "the_dilute_site": {"about": "In r²SCAN, PBEsol and RPBE, on r²SCAN's structures, scaled to each method's lattice, at a fixed length and at 0 K. A negative energy favours the boundary over the guest's lowest such site in the bulk. In 20 tests, twice the area moved such an energy by about 0.04 eV on average (3 to 6% of the mean size), and by 0.2 eV at most. The lab check above isn't of these energies.", "sort": "in place of Sc", "distance_from_the_boundary's_plane_A": 3.7, "segregation_energy_eV": {"r²SCAN": -0.25, "PBEsol": -0.24, "RPBE": -0.23}}, "by_coverage": [{"guests_per_nm2": 0.95, "guests'_spacing_along_their_rows_and_between_those_A": [8.2, 12.9], "doubts": ["Some of these results are doubtful; see the notes after them."], "results": {"r²SCAN": {"specific_resistance_fOhm_m2": 1.75, "conductance_per_fOhm_m2": 0.2872, "perfect_crystal's_ballistic_conductance_per_fOhm_m2": 0.579, "percent_of_channels_reflected": 50.4, "program's_estimate_of_the_k_sum's_error_in_the_conductance_percent": 0.7}, "PBEsol": {"specific_resistance_fOhm_m2": 1.72, "conductance_per_fOhm_m2": 0.2905, "perfect_crystal's_ballistic_conductance_per_fOhm_m2": 0.581, "percent_of_channels_reflected": 50.0, "program's_estimate_of_the_k_sum's_error_in_the_conductance_percent": 0.7}, "LAK": {"specific_resistance_fOhm_m2": 1.77, "conductance_per_fOhm_m2": 0.2852, "perfect_crystal's_ballistic_conductance_per_fOhm_m2": 0.577, "percent_of_channels_reflected": 50.6, "program's_estimate_of_the_k_sum's_error_in_the_conductance_percent": 0.7}}, "clean_boundary's_specific_resistance_fOhm_m2": {"r²SCAN": 1.79, "PBEsol": 1.76, "LAK": 1.81}, "added_resistance_fOhm_m2": {"r²SCAN": -0.04, "PBEsol": -0.04, "LAK": -0.04}, "added_as_percent_of_the_clean": {"r²SCAN": -2, "PBEsol": -2, "LAK": -2}, "agreement": "The change is within our margin of 3% in every method.", "in_r²SCAN": {"guest's_neighbours_within_1.25_times_its_shortest_bonds_A": {"Al": [2.77, 2.79, 2.79, 2.81, 2.81, 2.81, 2.83, 2.83, 2.83, 2.88, 2.88], "Sc": [3.41]}, "widening_over_the_clean_boundary_A": -0.03, "grains'_slide_from_the_start_A": 0.01, "largest_change_in_a_distance_under_3.5_A_from_the_start_A": 0.01, "guest's_Bader_charge_e": "left out, as the program doubted its basins"}, "notes_on_the_results": {"doubts": ["In r²SCAN and PBEsol and LAK this cell or the clean one lacks the second, refined self-consistent run, so their difference is less sure."]}}, {"guests_per_nm2": 1.89, "guests'_spacing_along_their_rows_and_between_those_A": [4.1, 12.9], "doubts": ["Some of these results are doubtful; see the notes after them."], "results": {"r²SCAN": {"specific_resistance_fOhm_m2": 1.74, "conductance_per_fOhm_m2": 0.2886, "perfect_crystal's_ballistic_conductance_per_fOhm_m2": 0.578, "percent_of_channels_reflected": 50.1, "program's_estimate_of_the_k_sum's_error_in_the_conductance_percent": 0.7}, "PBEsol": {"specific_resistance_fOhm_m2": 1.71, "conductance_per_fOhm_m2": 0.2914, "perfect_crystal's_ballistic_conductance_per_fOhm_m2": 0.581, "percent_of_channels_reflected": 49.8, "program's_estimate_of_the_k_sum's_error_in_the_conductance_percent": 0.6}, "LAK": {"specific_resistance_fOhm_m2": 1.76, "conductance_per_fOhm_m2": 0.2866, "perfect_crystal's_ballistic_conductance_per_fOhm_m2": 0.577, "percent_of_channels_reflected": 50.3, "program's_estimate_of_the_k_sum's_error_in_the_conductance_percent": 0.7}}, "clean_boundary's_specific_resistance_fOhm_m2": {"r²SCAN": 1.79, "PBEsol": 1.76, "LAK": 1.81}, "added_resistance_fOhm_m2": {"r²SCAN": -0.05, "PBEsol": -0.05, "LAK": -0.05}, "added_as_percent_of_the_clean": {"r²SCAN": -3, "PBEsol": -3, "LAK": -3}, "agreement": "The change is within our margin of 3% in some of the methods.", "in_r²SCAN": {"guest's_neighbours_within_1.25_times_its_shortest_bonds_A": {"Al": [2.77, 2.79, 2.79, 2.8, 2.82, 2.82, 2.82, 2.84, 2.84, 2.89, 2.89], "Sc": [3.38]}, "widening_over_the_clean_boundary_A": -0.06, "grains'_slide_from_the_start_A": 0.04, "largest_change_in_a_distance_under_3.5_A_from_the_start_A": 0.09, "guest's_Bader_charge_e": "left out, as the program doubted its basins"}, "notes_on_the_results": {"doubts": ["In r²SCAN and PBEsol and LAK this cell or the clean one lacks the second, refined self-consistent run, so their difference is less sure."]}}], "the_boundary": {"about": "In r²SCAN, for the clean boundary in the periodic bicrystal. A bond joins unlike atoms within 3.61 Å. An atom is disturbed if its neighbours lie, as a root mean square, over a tenth of the shortest bond from their places in either grain.", "lattice_constants_A": [4.087, 4.087, 4.087], "energy_J_m2": 0.948, "excess_volume_A3_per_A2": 0.36, "repeat's_area_A2": 52.8, "the_boundary's_plane_is": "no mirror or glide plane", "disturbed_atoms_per_nm2": 36.0, "net_bonds_missing_per_nm2": 7.6, "shortest_distances_A": {"bicrystal": {"Al–Al": 2.54, "Al–Sc": 2.85, "Sc–Sc": 3.39}, "bulk": {"Al–Al": 2.89, "Al–Sc": 2.89, "Sc–Sc": 4.09}}}, "structure_at_1.89_guests_per_nm2": {"guest's_place_among_the_atoms_between_counted_from_0": 20, "repeat_in_the_plane_A": [[4.0866, 0.0, 0.0], [0.0, 12.923, 0.0]], "lower_crystal": {"fills_the_heights_below_A": 4.201, "vectors_A": [[4.0866, 0.0, 0.0], [0.0, 12.923, 0.0], [0.0, -3.8769, 1.2923]], "atoms_A": [["Sc", 3.065, 8.668, 7.108], ["Al", 5.108, 6.73, 7.755], ["Al", 5.108, 9.314, 9.047], ["Al", 3.065, 7.376, 9.693]]}, "atoms_between_A": [["Al", 3.065, 9.959, 4.528], ["Sc", 3.065, 3.507, 4.53], ["Al", 1.022, 8.026, 5.178], ["Al", 1.022, 1.565, 5.173], ["Al", 3.065, 6.095, 5.825], ["Sc", 3.065, 12.549, 5.823], ["Al", 1.022, 4.162, 6.472], ["Al", 1.022, 10.607, 6.466], ["Al", 3.065, 2.221, 7.108], ["Sc", 3.065, 8.67, 7.134], ["Al", 1.022, 0.271, 7.738], ["Al", 1.022, 6.747, 7.766], ["Al", 3.065, 11.241, 8.399], ["Sc", 3.065, 4.823, 8.423], ["Al", 1.022, 2.863, 9.055], ["Al", 1.022, 9.325, 9.089], ["Sc", 3.065, 0.896, 9.66], ["Al", 3.065, 7.422, 9.762], ["Al", 1.022, 11.871, 10.292], ["Al", 1.022, 5.498, 10.347], ["Ti", 3.065, 9.991, 10.866], ["Al", 3.065, 3.448, 10.987], ["Al", 1.022, 1.516, 11.619], ["Al", 1.022, 8.136, 11.726], ["Al", 3.065, 12.433, 12.267], ["Sc", 3.065, 6.034, 12.326], ["Al", 1.022, 4.045, 12.653], ["Al", 1.022, 10.625, 12.703], ["Sc", 3.065, 2.207, 13.741], ["Al", 1.022, 0.156, 13.961], ["Sc", 3.065, 8.941, 14.074], ["Al", 1.022, 6.799, 14.136], ["Al", 1.022, 4.226, 15.181], ["Al", 1.022, 10.717, 15.374], ["Al", 3.066, 6.23, 15.715], ["Al", 3.066, 12.609, 15.742], ["Al", 1.022, 8.19, 16.377], ["Sc", 1.022, 1.624, 16.455], ["Al", 3.066, 3.581, 16.95], ["Al", 3.066, 9.974, 17.018], ["Sc", 1.022, 5.539, 17.728], ["Al", 1.022, 11.971, 17.771], ["Al", 3.066, 0.983, 18.364], ["Al", 3.066, 7.465, 18.361], ["Al", 1.023, 2.938, 18.997], ["Sc", 1.023, 9.376, 19.049], ["Al", 3.066, 4.872, 19.649], ["Al", 3.066, 11.332, 19.665], ["Sc", 1.023, 0.348, 20.307], ["Al", 1.023, 6.805, 20.317], ["Al", 3.066, 2.286, 20.951], ["Al", 3.066, 8.741, 20.975], ["Sc", 1.023, 4.219, 21.596], ["Al", 1.023, 10.69, 21.623], ["Al", 3.066, 12.624, 22.263], ["Al", 3.066, 6.155, 22.247], ["Al", 1.023, 1.639, 22.903], ["Sc", 1.023, 8.1, 22.911], ["Al", 3.066, 3.574, 23.547], ["Al", 3.066, 10.038, 23.558], ["Al", 1.023, 5.505, 24.194], ["Sc", 1.023, 11.976, 24.207], ["Al", 3.066, 7.442, 24.845], ["Al", 3.066, 0.99, 24.842]], "upper_crystal": {"fills_the_heights_above_A": 25.176, "vectors_A": [[-4.0866, 0.0, 0.0], [0.0, -12.923, 0.0], [0.0, 3.8769, 1.2923]], "atoms_A": [["Sc", 1.023, 4.215, 21.622], ["Al", -1.02, 6.153, 22.268], ["Al", -1.02, 3.569, 23.56], ["Al", 1.023, 5.507, 24.206]]}}, "run_times": ["r²SCAN relaxation between two leads, in our DFT code (108 atoms): 12 s on one H200.", "r²SCAN relaxation of a bicrystal and its third vector, in our DFT code, 2 runs (88 to 176 atoms): 12 to 15 s each on one H100.", "r²SCAN relaxation of a bicrystal and its third vector, in our DFT code, 2 runs (88 to 176 atoms): 22 to 72 s each on 32 vCPUs (AMD EPYC).", "r²SCAN relaxation between two leads, in our DFT code, 2 runs (108 to 216 atoms): 12 to 17 s each on one H100.", "r²SCAN transmission in our DFT code, 3 runs (156 to 312 atoms): 77 to 239 s each on one H100.", "PBEsol transmission in our DFT code, 3 runs (156 to 312 atoms): 63 to 237 s each on one H100.", "LAK transmission in our DFT code, 3 runs (156 to 312 atoms): 126 to 556 s each on one H100."]}